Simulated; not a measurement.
{"formula": "CsCrVCl6", "space_group": "P312", "property": "magnetic ordering temperature, exchange couplings and magnons", "method": {"name": "r²SCAN+U+rVV10 (U = 1 eV on Cr and 1 eV on V) fit to collinear orders' energies, with a classical Monte Carlo", "program": "The DFT code and UppASD 6.0.2", "known_error": "On oxides and fluorides with a U it was mostly too low, and came within a quarter of the measured ordering temperature for 7 of 9 in our first test but only 1 of 11 in a second, where it gave 0.1 to 2 times the measured one, and it was far too high for a ferromagnetic iodide."}, "notes": ["These values belong to the calculated collinear order, which may well not be the real one, and another order would have others.", "The couplings are from the energies of collinear orders, with the relaxed crystal held. 12 runs were made, in cells of up to 18 atoms. The k-meshes have 24 to 48 points.", "The Curie–Weiss temperature is much rougher than an ordering temperature, and can have the wrong sign where couplings compete.", "A coupling's neighbours are the number of such pairs that an atom of its first site has, on average.", "With the same couplings, quantum spins S would have mean-field and Curie–Weiss temperatures (S + 1)/S times as large as these classical ones.", "With a U the couplings and magnons may still be too strong. Classical spins order too low, which can hide that in the temperature.", "The remaining notes are on the crystal's structure and ground state.", "In our tests on five chlorides and bromides, the gap in r²SCAN with a U was up to 1.5 eV too narrow.", "r²SCAN+U+rVV10 can choose the wrong magnetic order, or give one to a crystal that really has none."], "caution": "Some of these results are doubtful; see the notes after them.", "values": {"curie_temperature_K": 34, "mean_field_temperature_K": 94, "curie_weiss_temperature_K": 94, "model_keeps_the_order": true, "magnon_bandwidth_meV": 32, "mean_spins_with_what_they_induce_μB": {"Cr": 3.0, "V": 3.0}, "chief_couplings": [{"pair": "Cr–V", "distance_Å": 3.61, "neighbours": 3, "J_meV": 8.0}, {"pair": "Cr–V", "distance_Å": 7.22, "neighbours": 3, "J_meV": -0.09}, {"pair": "V–V", "distance_Å": 6.25, "neighbours": 6, "J_meV": 0.16}]}, "structure": {"cell": {"a": 6.255, "c": 7.824}, "sites": [["Cs", "1a", 0, 0, 0], ["Cr", "1d", "1/3", "2/3", 0.5], ["V", "1f", "2/3", "1/3", 0.5], ["Cl", "6l", 0.0136, 0.3682, 0.3261]], "relaxed_in": "r²SCAN+U+rVV10 (U = 1 eV on Cr and 1 eV on V)", "starting_structure": "a calculated one from the Alexandria database"}, "ground_state": {"method": "r²SCAN+U+rVV10", "program": "dft", "energy_above_hull_meV_per_atom": 42, "magnetic_order": "ferromagnetic", "kind_of_order_is_decided_in_this_method": false}, "notes_on_the_results": {"notes": ["They are fitted to E = −Σ J e·e over pairs of unit vectors, so a positive J favours parallel spins. There are 5 couplings, out to 7.8 Å, which take in those of longer bonds. Of the couplings, 2 are too small to tell from none, and taken as none. The fit misses the energies by 0.02 meV per spin, where those energies span 24 meV per spin.", "All of one atom's couplings add up to: Cr +23.8, V +24.8 meV.", "In the model this order is stable against every small turn, so no spiral, canting or other order lies lower.", "In one direction its order has next to no stiffness, since its layers or chains are hardly coupled or since couplings cancel, and a lone layer or chain of such spins never quite orders. So the Monte Carlo's figure is only an estimate: the temperature at which the order spreads across the finite sample that was simulated, or across one of its layers. Whether and where the real crystal orders would depend on its anisotropy and on quantum fluctuations, which are left out.", "The magnons are from linear spin-wave theory without anisotropy, and some spins twist almost freely, at least in one direction, so no stiffness is given for the long waves.", "The remaining notes are on the crystal's structure and ground state.", "The magnetic order is undecided, since the lowest states are too close to rank with confidence."]}, "run_times": {"this_property": ["r²SCAN+U+rVV10 single point, 8 runs (18 atoms, 24 k-points, spin-polarised): 12 to 38 s each on 16 vCPUs (Intel Xeon), summing to 2.5 min.", "r²SCAN+U+rVV10 single point, 4 runs (spin-polarised): from 24 s (9 atoms, 48 k-points) to 52 s (18 atoms, 32 k-points) on 4 vCPUs (Intel Xeon), summing to 2.5 min.", "UppASD, classical Heisenberg Monte Carlo temperature scan with the model's ground state and spin waves (2 spins and 9 couplings per cell, supercells of some thousands of spins): 30 s on 16 vCPUs (AMD EPYC).", "Together these used 58 vCPU-minutes."]}}